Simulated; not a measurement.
{"material": "Ru(0001) on TaC(001) (rock salt structure)", "family": "metal films on conducting carbides and nitrides", "design": {"metal": "Ru(0001)", "substrate": "TaC(001)"}, "interface": "Ru(0001) on TaC(001) (rock salt structure)", "metal_structure": "hcp", "model": "A clean film on a clean face, at 0 K. It is strained to a common cell with at least six of its atoms to a layer, and never to a smaller one or a multiple of that, even where the two lattices match, so it usually meets the face at many different sites. The work of adhesion is the work to part them, or twice the metal's surface energy if that is less. The contact angle follows from it by the Young–Dupré equation.", "method": "r²SCAN+rVV10 with PAW at 450 eV, in the DFT code. The learned potential PET-MAD searched for the face's reconstruction and the film's placing, and DFT relaxed the lowest that it found, with the ceramic's lower half held and the film's outer layers rigid. There is no dipole correction. Each material's crystal and surface energy, and an insulator's band edges, were calculated once beforehand, and aren't among this design's timed runs.", "check_against_measurements": {"summary": "The work of adhesion was compared with published wetting, mostly read at second hand (Samsonov 1980, Xiao 1996, Nicholas 1998, Frage 2002, and others). Nearly all is of liquid drops, whose works were divided by 0.78, the median ratio of the liquids' measured tensions to the calculated surface energies. Only six pairs on these crystals were scored, too few for a verdict. Changes between Ag, Cu, Co and Ni on TiN were 0.89 J/m² off, against 1.68 for predicting none. The one change of substrate was 2.7 J/m² off, against a single doubtful angle for Co on ZrN, so the least change is supported only for a change of metal. On TiN and TiC, Ag, Cu, Co and Sn came out 0.5 to 1.2 J/m² too high. Pairs that reacted in the laboratory or were disputed were left out, though some are allowed here, such as Co on TiC. The angle was not scored, and the height is unchecked. Those six are all on the rock salt structure. Two that were found later, Cu on Mo₂C and Ag on Ti₂SnC, were missed by 0.1 and 0.2 J/m². The second was calculated to wet fully, so its value is just twice silver's surface energy. The other structures are unchecked, as are films of Sb, Bi and compounds.", "properties": {"work of adhesion": {"bar": "missed, with an error in a change of 1.30 J/m² where at most 0.45 was allowed, on 4 independent changes where 8 were needed", "least_change_taken_as_resolved": "1.5 J/m²"}}}, "work_of_adhesion_J_per_m2": 3.94, "work_to_part_J_per_m2": 3.94, "work_to_part_before_sides_relax_J_per_m2": 5.05, "work_to_part_by_PET_MAD_J_per_m2": 2.79, "given_back_as_sides_relax_J_per_m2": {"film": 0.67, "ceramic": 0.44}, "contact_angle_degrees": 78, "metal_surface_energy_J_per_m2": 3.24, "ceramic_surface_energy_mean_of_both_faces_J_per_m2": 2.14, "first_layer_above_highest_ceramic_atom_angstrom": 2.18, "first_layer_to_nearest_ceramic_atom": {"Ru–C": {"least_angstrom": 2.09, "mean_angstrom": 2.52, "film_atoms": 11, "film_atoms_near_the_least": 7, "near_means_within_angstrom": 0.35}, "Ru–Ta": {"least_angstrom": 2.53, "mean_angstrom": 2.68, "film_atoms": 11, "film_atoms_near_the_least": 10, "near_means_within_angstrom": 0.35}}, "in_the_top_angstrom_of_a_cell_of_the_bare_face": "1 C and 1 Ta", "area_angstrom2": 69.4, "film_principal_strains": [0.0515, -0.046], "angle_as_laid_between_film_shortest_in_plane_bond_and_face_shortest_repeat_degrees": 12.5, "k_mesh": [6, 2, 1], "structure_relaxed_by_PET_MAD": {"cell_angstrom": [[3.15, 3.15, 0.0], [-9.449, 12.599, 0.0], [0.0, 0.0, 26.414]], "elements": ["C", "C", "C", "C", "C", "C", "C", "Ta", "Ta", "Ta", "Ta", "Ta", "Ta", "Ta", "C", "C", "C", "C", "C", "C", "C", "Ta", "Ta", "Ta", "Ta", "Ta", "Ta", "Ta", "C", "C", "C", "C", "C", "C", "C", "Ta", "Ta", "Ta", "Ta", "Ta", "Ta", "Ta", "C", "C", "C", "C", "C", "C", "C", "Ta", "Ta", "Ta", "Ta", "Ta", "Ta", "Ta", "Ru", "Ru", "Ru", "Ru", "Ru", "Ru", "Ru", "Ru", "Ru", "Ru", "Ru", "Ru", "Ru", "Ru", "Ru", "Ru", "Ru", "Ru", "Ru", "Ru", "Ru", "Ru", "Ru", "Ru", "Ru", "Ru", "Ru", "Ru", "Ru", "Ru", "Ru", "Ru", "Ru", "Ru", "Ru", "Ru", "Ru", "Ru", "Ru", "Ru", "Ru", "Ru", "Ru", "Ru"], "positions_angstrom": [[-4.726, 11.023, 5.5], [-7.875, 11.023, 5.5], [-1.576, 7.873, 5.5], [-4.726, 7.873, 5.5], [1.574, 1.574, 5.5], [1.574, 4.724, 5.5], [-1.576, 4.724, 5.5], [-6.3, 9.448, 5.703], [-6.3, 12.598, 5.703], [-3.15, 6.298, 5.703], [-3.15, 9.448, 5.703], [3.149, 3.149, 5.703], [-0.001, 3.149, 5.703], [-0.001, 6.298, 5.703], [-6.299, 9.449, 7.799], [-6.299, 12.599, 7.799], [-3.15, 6.299, 7.799], [-3.15, 9.449, 7.799], [0.0, 0.0, 7.799], [0.0, 3.15, 7.799], [0.0, 6.299, 7.799], [-4.724, 11.024, 7.799], [-7.874, 11.024, 7.799], [-1.575, 7.874, 7.799], [-4.724, 7.874, 7.799], [1.575, 1.575, 7.799], [1.575, 4.724, 7.799], [-1.575, 4.724, 7.799], [-4.72, 11.019, 10.043], [-7.874, 11.021, 10.025], [-1.568, 7.868, 10.024], [-4.726, 7.877, 10.066], [1.57, 1.577, 10.046], [1.581, 4.72, 10.064], [-1.578, 4.729, 10.023], [-6.288, 9.436, 10.014], [-6.3, 12.598, 9.996], [-3.162, 6.312, 9.994], [-3.142, 9.446, 10.021], [-0.008, 0.005, 10.015], [0.002, 3.154, 10.021], [0.015, 6.286, 9.993], [-6.305, 9.464, 12.271], [-6.301, 12.593, 12.211], [-3.138, 6.288, 12.215], [-3.112, 9.459, 12.394], [3.169, 3.144, 12.28], [0.01, 3.186, 12.378], [-0.009, 6.309, 12.212], [-4.727, 11.066, 12.208], [-7.861, 11.033, 12.198], [-1.532, 7.863, 12.194], [-4.655, 7.888, 12.244], [1.624, 1.572, 12.214], [1.586, 4.792, 12.24], [-1.584, 4.764, 12.193], [2.22, 6.761, 14.47], [1.526, 4.296, 14.778], [4.042, 4.94, 14.712], [0.005, 9.035, 14.32], [-0.387, 6.281, 14.318], [-1.969, 10.936, 14.783], [0.496, 11.631, 14.485], [-3.806, 12.81, 14.369], [-1.319, 13.456, 14.701], [-6.059, 15.06, 14.38], [-3.333, 15.54, 14.316], [1.559, 8.41, 16.499], [0.935, 5.895, 16.623], [3.511, 6.404, 16.747], [-0.372, 10.351, 16.628], [-1.006, 7.826, 16.503], [-2.518, 12.459, 16.71], [-3.018, 9.782, 16.751], [-4.449, 14.416, 16.505], [-1.911, 15.04, 16.578], [3.038, 3.75, 16.716], [-3.822, 16.951, 16.584], [2.068, 6.902, 18.786], [1.495, 4.325, 18.786], [4.072, 4.898, 18.786], [0.063, 8.906, 18.786], [-0.509, 6.33, 18.786], [-1.941, 10.911, 18.786], [0.636, 11.483, 18.786], [-3.945, 12.915, 18.786], [-1.368, 13.488, 18.786], [-5.95, 14.919, 18.786], [-3.372, 15.492, 18.786], [1.59, 8.429, 20.914], [1.018, 5.852, 20.914], [3.595, 6.425, 20.914], [-0.414, 10.434, 20.914], [-0.986, 7.856, 20.914], [-2.418, 12.438, 20.914], [-2.991, 9.861, 20.914], [-4.422, 14.442, 20.914], [-1.846, 15.015, 20.914], [3.022, 3.848, 20.914], [-3.85, 17.019, 20.914]]}, "structure_relaxed_by_DFT": {"cell_angstrom": [[3.15, 3.15, 0.0], [-9.449, 12.599, 0.0], [0.0, 0.0, 26.414]], "elements": ["C", "C", "C", "C", "C", "C", "C", "Ta", "Ta", "Ta", "Ta", "Ta", "Ta", "Ta", "C", "C", "C", "C", "C", "C", "C", "Ta", "Ta", "Ta", "Ta", "Ta", "Ta", "Ta", "C", "C", "C", "C", "C", "C", "C", "Ta", "Ta", "Ta", "Ta", "Ta", "Ta", "Ta", "C", "C", "C", "C", "C", "C", "C", "Ta", "Ta", "Ta", "Ta", "Ta", "Ta", "Ta", "Ru", "Ru", "Ru", "Ru", "Ru", "Ru", "Ru", "Ru", "Ru", "Ru", "Ru", "Ru", "Ru", "Ru", "Ru", "Ru", "Ru", "Ru", "Ru", "Ru", "Ru", "Ru", "Ru", "Ru", "Ru", "Ru", "Ru", "Ru", "Ru", "Ru", "Ru", "Ru", "Ru", "Ru", "Ru", "Ru", "Ru", "Ru", "Ru", "Ru", "Ru", "Ru", "Ru", "Ru"], "positions_angstrom": [[-4.726, 11.023, 5.5], [-7.875, 11.023, 5.5], [-1.576, 7.873, 5.5], [-4.726, 7.873, 5.5], [1.574, 1.574, 5.5], [1.574, 4.724, 5.5], [-1.576, 4.724, 5.5], [-6.3, 9.448, 5.703], [-6.3, 12.598, 5.703], [-3.15, 6.298, 5.703], [-3.15, 9.448, 5.703], [3.149, 3.149, 5.703], [-0.001, 3.149, 5.703], [-0.001, 6.298, 5.703], [-6.299, 9.449, 7.799], [-6.299, 12.599, 7.799], [-3.15, 6.299, 7.799], [-3.15, 9.449, 7.799], [0.0, 0.0, 7.799], [0.0, 3.15, 7.799], [0.0, 6.299, 7.799], [-4.724, 11.024, 7.799], [-7.874, 11.024, 7.799], [-1.575, 7.874, 7.799], [-4.724, 7.874, 7.799], [1.575, 1.575, 7.799], [1.575, 4.724, 7.799], [-1.575, 4.724, 7.799], [-4.728, 11.012, 10.053], [-7.881, 11.02, 10.03], [-1.584, 7.875, 10.035], [-4.735, 7.87, 10.064], [1.558, 1.576, 10.06], [1.569, 4.717, 10.065], [-1.582, 4.718, 10.032], [-6.3, 9.432, 9.999], [-6.309, 12.596, 9.982], [-3.165, 6.304, 9.976], [-3.16, 9.445, 9.999], [-0.019, 0.0, 10.005], [-0.007, 3.143, 10.001], [-0.004, 6.286, 9.976], [-6.322, 9.456, 12.24], [-6.305, 12.592, 12.206], [-3.148, 6.286, 12.204], [-3.14, 9.428, 12.34], [3.155, 3.127, 12.258], [-0.036, 3.169, 12.314], [-0.021, 6.308, 12.202], [-4.747, 11.04, 12.245], [-7.868, 11.024, 12.217], [-1.558, 7.861, 12.217], [-4.695, 7.851, 12.28], [1.593, 1.549, 12.259], [1.534, 4.764, 12.279], [-1.598, 4.751, 12.216], [2.429, 6.919, 14.475], [1.725, 4.486, 14.796], [4.258, 5.104, 14.747], [0.16, 9.193, 14.306], [-0.209, 6.419, 14.301], [-1.749, 11.103, 14.804], [0.7, 11.792, 14.541], [-3.6, 12.949, 14.342], [-1.111, 13.618, 14.71], [-5.89, 15.242, 14.359], [-3.168, 15.69, 14.298], [1.772, 8.597, 16.556], [1.16, 6.072, 16.655], [3.75, 6.59, 16.77], [-0.169, 10.544, 16.672], [-0.782, 8.002, 16.561], [-2.282, 12.63, 16.729], [-2.801, 9.994, 16.78], [-4.233, 14.596, 16.57], [-1.693, 15.218, 16.607], [3.238, 3.954, 16.743], [-3.604, 17.133, 16.625], [2.28, 7.083, 18.776], [1.708, 4.506, 18.776], [4.285, 5.079, 18.776], [0.276, 9.088, 18.776], [-0.297, 6.511, 18.776], [-1.728, 11.092, 18.776], [0.849, 11.665, 18.776], [-3.733, 13.096, 18.776], [-1.156, 13.669, 18.776], [-5.737, 15.101, 18.776], [-3.16, 15.673, 18.776], [1.803, 8.61, 20.904], [1.23, 6.033, 20.904], [3.807, 6.606, 20.904], [-0.201, 10.615, 20.904], [-0.774, 8.038, 20.904], [-2.206, 12.619, 20.904], [-2.778, 10.042, 20.904], [-4.21, 14.623, 20.904], [-1.633, 15.196, 20.904], [3.235, 4.029, 20.904], [-3.637, 17.2, 20.904]]}, "run_times": ["search of a film's placings with PET-MAD (100 atoms): 63 s on 16 vCPUs (AMD EPYC).", "r²SCAN+rVV10 relaxation of a slab, 5 runs (44 to 100 atoms): 96 to 528 s each on 16 vCPUs (AMD EPYC, Intel Xeon)."]}